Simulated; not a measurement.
{"formula": "C9H13EuN4O9", "space_group": "P-1", "property": "orbital make-up of the electronic states", "method": {"name": "r²SCAN+rVV10, with Löwdin's projections of the states", "program": "our DFT code", "known_error": "In our tests on 61 crystals, our DFT code and VASP agreed within 0.05 eV on a centre and 1 point on a share nine times in ten, but another choice of orbitals often changes a share by 10 to 60% of itself, and typically moves a centre by 0.1 eV, or by 0.3 for an early metal's d and 0.7 for a metal's p."}, "notes": ["Our DFT code projects the states on free atoms' orbitals, made orthogonal by Löwdin's method, and our own script averages over energy, so counts and shares are approximate.", "A shell's centre is the mean energy of the middle 80% of its filled states, over all its element's atoms, and its marks are the means around their 10% and 90% points. Its count includes its share of the bonds, so a formally empty shell has one too.", "Energies are from the Fermi level, and states are counted down to −12 eV. A shell may have gaps between its marks, so its centre is a mean and needn't be a level. Weight in a distant band can pull a mark far out, and the centre too.", "Densities of states are of both spins, and are converged to about 5%, except beside narrow peaks and in dips. Those at the Fermi level are averaged over about 0.1 eV, so beside a steep edge they take in its tail.", "The rest of the states lies in shells that aren't named, such as most elements' outer s, or in no orbital, as between the atoms. Most metals' empty p shells aren't projected on, so their neighbours' counts and shares take in part of that weight.", "The d shell of Eu is wide enough to take in part of the neighbours' states, so its weight in the filled states and at the Fermi level can be too high.", "These states are calculated without spin–orbit coupling, which would split Eu 4f.", "The remaining notes are on the crystal's structure and ground state.", "r²SCAN can make the volume of a compound of divalent Eu 5% too small. It also binds trivalent Eu too weakly, by about 0.6 eV for each Eu atom beyond its usual error, in our test against measurement."], "caution": "Some of these results are doubtful; see the notes after them.", "structure": {"cell": {"a": 7.798, "b": 9.658, "c": 10.328, "alpha": 117.95, "beta": 106.82, "gamma": 94.99}, "sites": [["Eu", "2i", 0.215, 0.2074, 0.3083], ["C", "2i", 0.0087, 0.5846, 0.2715], ["C", "2i", 0.0187, 0.1941, 0.9522], ["C", "2i", 0.0504, 0.7022, 0.2352], ["C", "2i", 0.0632, 0.3131, 0.905], ["C", "2i", 0.1379, 0.5956, 0.4164], ["C", "2i", 0.1495, 0.5447, 0.8281], ["C", "2i", 0.2207, 0.4425, 0.0048], ["C", "2i", 0.2666, 0.5577, 0.9664], ["C", "2i", 0.4322, 0.6917, 0.0735], ["O", "2i", 0.0747, 0.1197, 0.4471], ["O", "2i", 0.1244, 0.8702, 0.8244], ["O", "2i", 0.1341, 0.9146, 0.1294], ["O", "2i", 0.1378, 0.2108, 0.0741], ["O", "2i", 0.1569, 0.4666, 0.4136], ["O", "2i", 0.2213, 0.7372, 0.535], ["O", "2i", 0.4416, 0.0829, 0.4067], ["O", "2i", 0.4442, 0.3856, 0.5771], ["O", "2i", 0.4966, 0.2759, 0.2595], ["N", "2i", 0.3287, 0.1446, 0.7212], ["N", "2i", 0.3422, 0.1048, 0.8283], ["N", "2i", 0.4695, 0.272, 0.7792], ["N", "2i", 0.4903, 0.2047, 0.9586], ["H", "2i", 0.0385, 0.8491, 0.5415], ["H", "2i", 0.1473, 0.1191, 0.5423], ["H", "2i", 0.1551, 0.9093, 0.936], ["H", "2i", 0.1719, 0.8043, 0.3147], ["H", "2i", 0.1778, 0.6361, 0.7988], ["H", "2i", 0.2045, 0.9532, 0.8203], ["H", "2i", 0.3078, 0.4525, 0.1131], ["H", "2i", 0.4285, 0.9684, 0.3417], ["H", "2i", 0.3858, 0.7322, 0.6769], ["H", "2i", 0.4469, 0.5006, 0.6331], ["H", "2i", 0.4606, 0.3482, 0.6535], ["H", "2i", 0.4285, 0.8628, 0.5604], ["H", "2i", 0.4954, 0.2394, 0.1523]], "relaxed_in": "r²SCAN+rVV10", "starting_structure": "a measured one from the Crystallography Open Database"}, "values": {"filled_shells": {"Eu 5d": {"electrons_per_atom": 1.1, "centre_eV": -4.31, "lower_mark_eV": -7.8, "upper_mark_eV": -1.7}, "Eu 4f": {"electrons_per_atom": 6.1, "centre_eV": -1.32, "lower_mark_eV": -2.1, "upper_mark_eV": -0.7}, "C 2p": {"electrons_per_atom": 2.5, "centre_eV": -5.14, "lower_mark_eV": -10.2, "upper_mark_eV": -1.1}, "O 2p": {"electrons_per_atom": 4.8, "centre_eV": -3.87, "lower_mark_eV": -7.9, "upper_mark_eV": -1.2}, "N 2p": {"electrons_per_atom": 3.3, "centre_eV": -4.05, "lower_mark_eV": -10.1, "upper_mark_eV": -1.4}, "H 1s": {"electrons_per_atom": 0.4, "centre_eV": -6.77, "lower_mark_eV": -9.1, "upper_mark_eV": -3.6}}, "states_at_the_fermi_level_per_eV_per_atom": 0.15, "mean_states_per_eV_per_atom_in_ranges_from_the_fermi_level": {"−1.5 to 0 eV": 0.3, "−0.3 to 0 eV": 0.074, "0 to 0.3 eV": 0.096, "0 to 1.5 eV": 0.019}, "shares_at_the_fermi_level_percent": {"Eu 4f": 60, "C 2p": 23, "N 2p": 9, "O 2p": 6, "the rest": 1}, "states_at_the_fermi_level_per_eV_per_atom_of_its_element": {"Eu 5d": 0.009, "Eu 4f": 3.33, "C 2p": 0.14, "O 2p": 0.039, "N 2p": 0.13, "H 1s": 0.0}}, "ground_state": {"method": "r²SCAN+rVV10", "program": "our DFT code", "energy_above_hull_meV_per_atom": 157, "magnetic_order": "ferromagnetic", "kind_of_order_is_decided_in_this_method": false}, "notes_on_the_results": {"notes": ["What a shell has below the lowest energy that is counted, as in the 2s bands of N, O and F, is left out, so its count can be short. That limit may run through a band here, so the marks and centres of C 2p and N 2p may depend on it.", "Within 1.5 eV of the Fermi level the density of states, per eV and atom and averaged over about 0.1 eV, is highest (0.66) at the lower end of that range. Within 1.5 eV of the Fermi level it is lowest (0.000) at the upper end of that range.", "The remaining notes are on the crystal's structure and ground state.", "Its Eu has a moment of about 6 μB, which marks it as trivalent, or nearly so. The real trivalent ion has no moment in its ground state, since its orbital moment, which is left out here, cancels its spin. r²SCAN+rVV10 also puts its one empty majority-spin 4f level at or just above the Fermi level, which closes any real gap or makes it far too narrow.", "The magnetic order is undecided, since the lowest states are too close to rank with confidence.", "The ground state's Fermi level lies about 0.1 eV below a gap of about 3.1 eV, with 2 holes between them for every 72 atoms. A functional without exact exchange, or a high symmetry, can spread out a carrier that the real crystal traps. r²SCAN puts europium's filled 4f states too high, which often closes a gap, and then makes its magnetic order unreliable. In that functional the crystal's electrons nearly fill whole bands, so the real one may well be a semiconductor.", "r²SCAN+rVV10 can choose the wrong magnetic order in a metal."]}, "run_times": {"this_property": ["Our DFT code, r²SCAN+rVV10 single point with density of states (72 atoms, 5×5×5 k-mesh, 576-point k-mesh for the density of states, spin-polarised): 19 min on 32 vCPUs (Intel Xeon)."]}}